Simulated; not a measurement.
{"formula": "Co2B", "space_group": "I4/mcm", "property": "relaxed structure and ground state", "method": {"name": "r²SCAN0", "program": "dft", "in_general": "The crystal is relaxed with density functional theory in a plane-wave PAW code, using r²SCAN0, a hybrid of r²SCAN with a quarter of exact exchange, with spin. DFT starts from a learned potential's guess (PET-MAD or PET-OMat) where that lies near the starting structure, and from the starting structure too where the guess goes far. A few collinear magnetic orders are tried wherever a moment survives, and the relaxation keeps the starting symmetry unless such an order lowers it. All this is at 0 K, for perfectly ordered crystals, without zero-point energy, spin–orbit coupling, a Hubbard U or long-range dispersion forces. Here r²SCAN relaxes each crystal first and searches its magnetic orders. r²SCAN0 then relaxes it again on a coarser k-mesh, and its energy is corrected to the usual mesh by the change that r²SCAN shows between the two. In HSE06, where we tested it, that leaves an error of about 2 meV per atom in an insulator, and up to 20 in a metal. Where both functionals give a crystal no moments and a gap of over 0.15 eV, and r²SCAN shows that the coarser mesh displaces its structure, that is corrected in the same way.", "caveats": ["In a magnetic alloy or element, r²SCAN0 has several states of the d orbitals, and one of lower symmetry may lie below this one. In our tests in HSE06 one did in four of eight such metals, by 0.04 to 0.21 eV per atom. Opposed spins can themselves lower the symmetry and reach such a state, so the difference between the two orders may be off by as much.", "The hcp Co that was compared keeps the crystal's symmetry. In our tests in HSE06, a state of its d orbitals with lower symmetry lay up to 0.11 eV per atom below that, though still above fcc Co."]}, "notes": ["In a magnetic alloy or element, r²SCAN0 has several states of the d orbitals, and one of lower symmetry may lie below this one. In our tests in HSE06 one did in four of eight such metals, by 0.04 to 0.21 eV per atom. Opposed spins can themselves lower the symmetry and reach such a state, so the difference between the two orders may be off by as much.", "r²SCAN0 began from r²SCAN's result, and ran on a coarser k-mesh. Its energy is corrected to the usual mesh by the change that r²SCAN shows between the two, which in a metal leaves it uncertain by 5 to 20 meV per atom.", "The hcp Co that was compared keeps the crystal's symmetry. In our tests in HSE06, a state of its d orbitals with lower symmetry lay up to 0.11 eV per atom below that, though still above fcc Co."], "structure": {"cell": {"a": 5.164, "c": 4.182}, "sites": [["Co", "8h", 0.1676, 0.6676, 0], ["B", "4a", 0, 0, 0.25]], "relaxed_in": "r²SCAN0", "starting_structure": "a measured one from the Crystallography Open Database", "before_relaxation": {"space_group": "I4/mcm", "cell": {"a": 5.016, "c": 4.22}, "sites": [["Co", "8h", 0.1663, 0.6663, 0], ["B", "4a", 0, 0, 0.25]]}}, "values": {"volume_Å3_per_atom": 9.29, "density_g_per_cm3": 7.66, "formation_energy_eV_per_atom": -0.002, "band_gap_eV": 0.0, "magnetic_order": "antiferromagnetic", "net_spin_moment_μB_per_formula_unit": 0.0, "largest_atomic_spin_moment_μB": 2.08}, "measured": ["Measured at an unlisted temperature: a = 5.016 Å and c = 4.220 Å (Anisotropy in single-crystal refractory compounds, Proceedings of an international symposium 1, 3, 1968; COD 1511063). The relaxed volume is 5.0% larger. In the measured cell, the relaxed fractional coordinates put every atom within 0.01 Å of its measured place."], "notes_on_the_results": {"notes": ["Relaxed Co₂B: space group I4/mcm, 6 atoms in the primitive cell, 9.29 Å³ per atom, 7.66 g/cm³", "Neighbours: Co has 4 B at 2.19 Å and 11 Co at 2.41 to 2.72 Å. B has 2 B at 2.09 Å and 8 Co at 2.19 Å.", "Formation energy: −0.002 eV per atom, from hcp Co (space group P6_3/mmc, antiferromagnetic in the lowest state that our search found in r²SCAN0, unlike the real metal) and α-rhombohedral B (space group R-3m).", "Magnetism: antiferromagnetic, with no net moment. Spins are opposed in half of the Co–Co pairs at 2.41 Å and in none at 2.45 Å. The spins form (110) layers 1.2 Å apart, three up and three down. The moments within atomic spheres, whose radii are about 0.4 of each atom's shortest bond and so grow with it, are Co ±2.08 and ±1.86 μB. r²SCAN searched the magnetic orders from ten collinear starts, and its best with opposed spins was then relaxed in r²SCAN0, as were parallel spins. In r²SCAN0 it lies 108 meV per Co below them, give or take 30 on these k-meshes. In r²SCAN itself, the best order with opposed spins lies 46 meV per Co above parallel spins.", "This order strains the crystal by up to 1.4%, which is averaged out in the structure above.", "r²SCAN had relaxed the crystal to 8.59 Å³ per atom.", "Band gap (r²SCAN0): none, so it is a metal."]}, "run_times": {"this_calculation": ["r²SCAN single point, 15 runs: from 4 s (6 atoms, 576 k-points, light settings) to 34 s (12 atoms, 864 k-points, spin-polarised) on 4 vCPUs, summing to 3.6 min.", "r²SCAN single point (12 atoms, 864 k-points, spin-polarised): 10 s on 16 vCPUs (AMD EPYC).", "r²SCAN relaxation, 4 runs (spin-polarised): from 14 s (6 atoms, 9×9×9 k-mesh, 6 steps) to 48 s (24 atoms, 192 k-points, 7 steps) on 4 vCPUs (Intel Xeon 6975P-C), summing to 1.8 min.", "r²SCAN relaxation (12 atoms, 360 k-points, spin-polarised, 8 steps): 17 s on 16 vCPUs (Intel Xeon Platinum 8375C).", "r²SCAN single point (6 atoms, 576 k-points, spin-polarised, light settings): 3.1 min on 4 vCPUs (Intel Xeon 6975P-C).", "r²SCAN0 single point, 6 runs (spin-polarised): from 49 s (6 atoms, 6×6×6 k-mesh) to 6.1 min (12 atoms, 108 k-points) on 16 vCPUs (AMD EPYC), summing to 17 min.", "r²SCAN0 relaxation, 2 runs (spin-polarised): 1.9 min (6 atoms, 6×6×6 k-mesh, 4 steps) and 28 min (12 atoms, 108 k-points, 13 steps) on 16 vCPUs (AMD EPYC).", "Together these used 13 vCPU-hours."]}}